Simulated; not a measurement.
{"formula": "CaRuZn", "space_group": "Imma", "property": "surface energy and work function", "of": {"face": "(0 0 1)", "terminations": ["2 Zn, with Ca at 0.90 Å beneath it as cut", "Ca, with 2 Ru at 1.02 Å beneath it as cut"]}, "method": {"name": "r²SCAN on a slab", "program": "dft", "known_error": "In our r²SCAN tests, work functions were 0.2 eV too low on average and up to 0.7 (37 faces of 16 crystals), and five elements' mean surface energies within 21% of measurement; compounds' are untested."}, "notes": ["The surface stress is rough: in our test on one face of a metal, it went from 0.8 to 1.9 N/m with the mesh and the thickness.", "The cut breaks 21.3 Ca–Zn (3.05 to 3.24 Å), 14.2 Ca–Ru (3.10 Å), 14.2 Ru–Zn (2.68 Å) and 7.1 Ca–Ca (3.26 Å) bonds per nm², for the two new faces together.", "The slab's two sides differ, so its energy and stress are their means, and any pair of numbers is in the order of the terminations.", "The slab is bare and stoichiometric. A learned potential (PET-OMat) chose its cut and starting positions, from which r²SCAN relaxed it, with its middle held. A reconstruction may have been missed, and no other thickness was tried."], "values": {"mean_surface_energy_J_per_m2": 1.22, "work_function_eV": [3.54, 2.56], "mean_tensile_surface_stress_averaged_over_directions_N_per_m": 1.9, "outer_atoms_move_out_from_slab_middle_A": [{"Zn": -0.24}, {"Ca": 0.19}]}, "structure": {"cell": {"a": 5.154, "b": 5.453, "c": 7.675}, "sites": [["Ca", "4e", 0, 0.25, 0.617], ["Ru", "4c", 0.25, 0.25, 0.25], ["Zn", "4a", 0, 0, 0]], "relaxed_in": "r²SCAN", "starting_structure": "a calculated one from the Alexandria database", "slab": {"atoms": 24, "thickness_A": 15.4, "surface_cell": {"a": 5.15, "b": 5.45, "gamma": 90.0}}}, "ground_state": {"method": "r²SCAN", "program": "dft", "energy_above_hull_meV_per_atom": 0, "magnetic_order": "none"}, "notes_on_the_results": {"notes": ["Another cut of this face gives 1.09 J/m²."]}, "run_times": {"this_property": ["The learned potential PET-OMat, first guess at the structure, which DFT may not use (6 atoms): 7 s on 4 vCPUs (AMD EPYC).", "The learned potential PET-OMat, screening and relaxations of candidate slabs, 3 runs (at most 112 atoms): from 32 s (1 face) to 3.7 min (12 faces) on 16 vCPUs (Intel Xeon), summing to 4.8 min.", "r²SCAN relaxation in a fixed cell, 6 runs (cell with vacuum): from 25 s (18 atoms, 49 k-points, 5 steps) to 81 s (48 atoms, 28 k-points, 7 steps) on 16 vCPUs, summing to 4.9 min.", "r²SCAN single point, 11 runs: from 15 s (6 atoms, 1,936 k-points) to 79 s (48 atoms, 60 k-points, cell with vacuum) on 16 vCPUs, summing to 8.1 min.", "r²SCAN single point (6 atoms, 1,815 k-points): 50 s on 4 vCPUs (AMD EPYC).", "Together these used 4.8 vCPU-hours.", "These runs were for 6 cuts of its faces together."]}}